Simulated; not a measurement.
{"property": "core-level binding energies and their shifts (XPS)", "surface": "α-cristobalite SiO₂(101) with 4.9 single silanols per nm²", "species": "SiCl2 (silicon dichloride), adsorbed whole. Its Si is bonded to 1 O of the surface. It accepts 2 hydrogen bonds.", "structure_from": "r²SCAN+rVV10 in our DFT code relaxed it, after a search with a learned potential. It's the lowest structure found in which the adsorbate stays whole, but the search also met a lower product of a reaction. In that functional it lies at -0.87 eV from the clean slab and the free adsorbate.", "series": ["Core levels after adsorption of SiClx on α-cristobalite SiO₂(101) with 4.9 single silanols per nm², changing the number of Cl", "Core levels after adsorption of SiCl2 on hydroxylated crystalline oxides, changing the oxide", "Core levels after adsorption of SiCl2 on hydroxylated SiO₂, changing its form and face", "Core levels after adsorption of SiCl2 on the metals, nitrides and oxides that meet in selective deposition, changing the surface"], "slab": "The slab was cut from the bulk crystal, with two sheets of tetrahedra. Its lowest layers are held at the bulk's places, and their cut bonds are capped with H. Its top was annealed with the learned potential PET-MAD-S 1.6, and r²SCAN+rVV10 then chose among several forms. Here its cell has 64 O, 33 Si, 16 H and 2 Cl in all, on 1.63 nm², which makes 0.61 of the added species per nm².", "definition": "A binding energy is the energy that takes one electron out of that atom's core shell, with the other electrons relaxed and the nuclei held, as in the main line of an X-ray photoelectron spectrum (XPS). It counts from the clean face's vacuum level, with the substrate's own lines held where they are on the clean face, as spectra are aligned in practice. A measured spectrum counts from the sample's Fermi level, and so lies several eV lower, so it's the distances between the lines here, the substrate's included, that compare with one. A shift is this line less the other, so that a positive one is a higher binding energy. Its initial-state part is the change in the depth of the shell's Kohn–Sham level without a hole, and its final-state part is the rest, which is negative where the hole is better screened. Satellites, multiplets and vibrations are left out.", "method": "Plane-wave PAW DFT in VASP 6.6.1, in r²SCAN, HSE06 and PBEsol, all on that one structure, with a cutoff of 450 eV, real-space projectors, Gaussian smearing of 0.05 eV, the Γ point, and the Coulomb kernel cut off across the vacuum. The PAW files are O, Si_GW, H and Cl_GW. Each energy is the difference of two self-consistent total energies, with and without the hole (ΔSCF). The hole is spherical and has no spin, and the rest of the core is frozen. The runs have no spin. The electron leaves the slab. Our own classical correction turns the thin slab, with a hole in every cell, into a thick solid with one hole. It treats the hole as a charge in a layered dielectric (after Komsa and Pasquarello, Phys. Rev. Lett. 110, 095505, 2013), whose permittivity is the slab's own answer to a field in r²SCAN. With a hole the bands' fillings are held, with few or no empty bands, so VASP's warnings of too few bands and of their order are expected. The energy is minimised until a step gains under 3 meV, or for at most 16 steps (twice, if those still gain over 30), in PBEsol from the ground state's orbitals, and then in each other functional from the last one's. That aims at the state which grows out of the ground state, though where the hole pulls an empty level down, electrons can drift into it. Charges are Bader's, from critic2, and count the hole's own. They're only a rough guide to a shift, since a hole makes its atom's basin swell, and the border between two atoms of one element moves easily. So a species' gain of Bader electrons overstates what the hole draws from the slab, most of all where its atom is bonded to the surface. A bond here is a distance within about 0.4 Å of the sum of two covalent radii.", "scale": "The calculation gives only differences, so each functional is made to match one measured line of each element, which no shift depends on: Si 2p3/2 at 107.1 eV in SiH4 gas (our estimate from the 107.3 eV that Ozaki et al., 2016 give for Si 2p, which we take for the doublet's centre); Cl 2p3/2 at 207.39 eV in HCl gas (as given by Beach, 1985); O 1s at 539.9 eV in H2O gas (as given by Ozaki et al., 2016).", "known_errors": "Our lab check was on OH, water and small molecules on oxides, half of them on TiO₂. r²SCAN missed 14 measured shifts between two lines of one element in one sample by 0.30 eV on average, or 11% of their mean size (HSE06 by 0.31 eV and PBEsol by 0.29 eV), and by 1.1 at most, and had the right sign in 14 of the 14 of 0.2 eV or more. It missed 4 distances between lines of unlike elements by 0.34 eV on average, or 0.16% (HSE06 by 0.26 eV and PBEsol by 0.53 eV), and by 0.5 at most. That met our own marks. It had no case like this one, with such a species on this sort of substrate, so these values' errors may be larger. On the molecules by which we chose the PAW files, r²SCAN's shifts differed on average from those of all-electron PySCF, whose whole core relaxes, by 0.18 eV for Si (7%; 6 molecules; 0.11 eV in the final-state part alone), 0.09 eV for Cl (3%; 7 molecules; 0.03 eV in the final-state part alone) and 0.03 eV for O (2%; 8 molecules; 0.05 eV in the final-state part alone). In tests on a few insulators and semiconductors, a line moved by 0.03 eV on average and 0.16 at most with the holes twice as far apart, at the same coverage (21 holes, in PBEsol); by 0.03 eV on average and 0.10 at most with a thicker slab (9 holes, in PBEsol); by 0.01 eV on average and 0.08 at most with a finer k-mesh (15 holes, in PBEsol); by 0.03 eV on average and 0.13 at most with a cutoff of 600 eV and exact projectors (9 holes, in r²SCAN). Between our thin slabs of one compound, the distance of the substrate's own lines from each other varies by up to about 0.4 eV (0.7 in SrTiO₃). No shift of a surface species from a free molecule was checked against measurements, and such a one also has the error of the face's vacuum level. The lines are for this coverage, and include the field of the species in the other cells. In three PBEsol tests outside metals, a quarter of the coverage moved a line by 0.14 to 0.37 eV, or 14 to 27% of the species' change to the vacuum level. A line also depends on its structure: bonds 0.02 Å shorter moved one molecule's Hf 4f by 0.22 eV.", "substrate": {"about": "Its own lines are of a hole on one atom near the clean slab's middle, which is only 4 Å under its outermost atoms, moved by their initial-state shifts to the mean of that element's atoms there.", "binding_energy_eV": {"Si 2p3/2": {"r²SCAN": 108.64, "HSE06": 108.69, "PBEsol": 108.4}, "O 1s": {"r²SCAN": 537.97, "HSE06": 537.95, "PBEsol": 537.94}}, "electronic_permittivity_in_the_slab's_middle_in_r²SCAN": 2.2, "change_of_the_vacuum_level_from_the_clean_face's_in_r²SCAN_eV": 0.34}, "lines": [{"line": "Si 2p3/2", "atom": "Si1", "which_is": "Si in SiCl2, bonded to 2 Cl, and to O of the surface", "atoms_like_it_with_itself": 1, "bond_lengths_ang": {"Cl": [2.15, 2.17], "surface O": [1.99]}, "height_over_the_clean_face's_outermost_heavy_atom_ang": 1.9, "binding_energy_eV": {"r²SCAN": 107.82, "HSE06": 108.0, "PBEsol": 107.8}, "shifts": [{"from": "the substrate's own line", "eV": {"r²SCAN": -0.83, "HSE06": -0.69, "PBEsol": -0.61}, "initial-state_part_in_r²SCAN_eV": -0.59, "final-state_part_in_r²SCAN_eV": -0.24}, {"from": "free SiCl2's Si bonded to 2 Cl", "eV": {"r²SCAN": -1.41, "HSE06": -1.43, "PBEsol": -1.43}, "initial-state_part_in_r²SCAN_eV": -0.57, "final-state_part_in_r²SCAN_eV": -0.84}], "in_r²SCAN": {"bader_charge_without_and_with_the_hole_e": [1.54, 1.5], "species'_gain_of_bader_electrons_with_the_hole": 0.24, "correction_for_the_hole's_images_already_included_eV": 2.23}}, {"line": "Cl 2p3/2", "atom": "Cl2", "which_is": "Cl in SiCl2, bonded to Si", "atoms_like_it_with_itself": 2, "bond_lengths_ang": {"Si": [2.17]}, "hydrogen_bonds": ["accepted from O, 2.23 Å from the H"], "height_over_the_clean_face's_outermost_heavy_atom_ang": 2.1, "binding_energy_eV": {"r²SCAN": 204.71, "HSE06": 204.69, "PBEsol": 204.72}, "shifts": [{"from": "free SiCl2's Cl bonded to Si", "eV": {"r²SCAN": -1.42, "HSE06": -1.41, "PBEsol": -1.42}, "initial-state_part_in_r²SCAN_eV": -0.65, "final-state_part_in_r²SCAN_eV": -0.77}], "in_r²SCAN": {"bader_charge_without_and_with_the_hole_e": [-0.75, 0.01], "species'_gain_of_bader_electrons_with_the_hole": 0.1, "correction_for_the_hole's_images_already_included_eV": 2.25}}, {"line": "O 1s", "atom": "O3", "which_is": "surface O bonded to H and Si, and to Si of the species", "atoms_like_it_with_itself": 1, "bond_lengths_ang": {"H": [0.98], "Si": [1.69], "species Si": [1.99]}, "hydrogen_bonds": ["donated to O, 2.07 Å from the H"], "height_over_the_clean_face's_outermost_heavy_atom_ang": 0.0, "binding_energy_eV": {"r²SCAN": 539.53, "HSE06": 539.52, "PBEsol": 539.43}, "shifts": [{"from": "the substrate's own line", "eV": {"r²SCAN": 1.56, "HSE06": 1.56, "PBEsol": 1.49}, "initial-state_part_in_r²SCAN_eV": 1.67, "final-state_part_in_r²SCAN_eV": -0.11}], "in_r²SCAN": {"bader_charge_without_and_with_the_hole_e": [-1.55, -0.96], "correction_for_the_hole's_images_already_included_eV": 2.09}}], "agreement_of_the_functionals": {"shifts_whose_sign_they_agree_on": 4, "shifts_whose_sign_they_disagree_on": 0, "their_mean_span": "0.08 eV, or 6% of the shifts' mean size"}, "clean_face's_top_atoms'_binding_energies_in_r²SCAN_eV": ["O bonded to H and Si, 0.3 Å deep: 538.52", "Si bonded to 4 O, 1.4 Å deep: 108.74", "O bonded to 2 Si, 1.3 Å deep: 538.13", "Si bonded to 4 O, 1.8 Å deep: 108.64", "O bonded to 2 Si, 1.9 Å deep: 538.04", "Si bonded to 4 O, 2.3 Å deep: 108.73", "O bonded to 2 Si, 2.9 Å deep: 537.98", "Si bonded to 4 O, 2.9 Å deep: 108.63"], "structure": {"about": "In Å, with z along the outward normal. The atoms with lines are numbered, and the rest of the species and the slab's nearest atoms follow.", "cell_ang": [[12.857, 0.0, 0.0], [-2.052, 12.692, 0.0], [0.0, 0.0, 21.0]], "atoms": ["Si1 0.00 0.00 0.00", "Cl2 -1.72 -1.30 0.21", "O3 0.13 -0.48 -1.93", "Cl -0.97 1.86 -0.47", "H 0.12 -1.45 -2.05", "Si 0.27 0.40 -3.37", "H -3.07 -0.82 -1.50", "H -3.18 2.41 -1.39", "O 0.45 -0.75 -4.48", "O 1.53 1.39 -3.23", "O -1.08 1.21 -3.65", "O 0.37 -3.49 -2.30", "O -3.55 -0.44 -2.25", "H 1.23 -3.60 -1.88", "O -3.83 2.99 -1.81", "O 2.64 -1.90 -3.67", "Si 1.50 -1.93 -4.82"]}, "run_times": ["the ground state of a slab in VASP, in PBEsol and then r²SCAN and then HSE06, with its answer to a field (115 atoms): 844 s on 16 vCPUs (AMD EPYC).", "a core hole of a slab in VASP, in PBEsol and then r²SCAN and then HSE06, 3 runs (115 atoms): 575 to 929 s each on 16 vCPUs (AMD EPYC)."]}